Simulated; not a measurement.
{"material": "amorphous SiO₂/largely crystalline HfO₂ with an oxide layer of 50% Sc and 50% Ta, at 10.9×10¹⁴ cations/cm²", "family": "thinner and thicker dipole layers between amorphous silica and largely crystalline hafnia", "design": {"dopant": "Ta", "codopant": "Sc", "share": 50, "cations": 12}, "added_cations_1e14_per_cm2": {"Sc": 5.44, "Ta": 5.44}, "method": "Learned potentials made this structure. NEP89 quenched the two films, and PET-MAD relaxed them, and then, with every mass set to 25 u, melted the middle of the stack at 5000 K, held it at 3200 K for 4.5 ps, cooled it to 1400 K in 9 ps and then to 100 K, and relaxed it. r²SCAN at 500 eV (PAW, Γ point, dipole correction) then relaxed it for up to 12 steps, towards 0.12 eV/Å. Atoms tagged 0 stayed where the potentials put them, and those tagged 2 moved as one body. The undoped stacks' and crystalline oxides' values were calculated beforehand in the DFT code, with the same PAW files. A threshold shift is the vacuum step of a blank, which is the same stack with a layer of HfO₂, less this stack's. The blank's layer has as many cations as this one. What HSE06 adds to the blank is taken from a blank with eight. No cell was tested for whether bonds still join the silica to the hafnia.", "check_against_measurements": "At this dose the method failed its check. With La, Al and Y, mean shifts from the blank were 0.37 V off, where predicting no shift gives 0.29, though the three came out in the measured order. From the stack with no layer, which wasn't the check's zero, they were 0.20 V off. The measured values were interpolated or scaled from other doses, and the other elements and quantities are unchecked at this one. Measured with Sc alone, in other stacks: −0.05 V for a whole film of its oxide, with fixed charge taken out (Adachi et al., ECS Transactions 11(4), 157, 2007). Measured with Ta alone, in other stacks: about +0.1 V from a cap of unknown dose (Sato et al., VLSI Symposium 2008).", "limits": "There is no silicon channel, gate metal or fixed charge, and the layer was put at the interface by hand. The potentials have no explicit long-range electrostatics. PET-MAD's energies favour large dipoles more than r²SCAN's do, so it probably exaggerates differences between layers. The slab's free faces can set its gap. The melt's height is fixed by an assumed volume for each oxide, which the added thickness mostly repeats.", "note": "This is one small glass. Its step scatters from glass to glass by 0.6 to 1.2 V, depending on the layer, so only the mean of many is a prediction. A state's shares are as the DFT code divides it among the atoms, and another division would give other shares.", "zero_of_the_shifts": "The blank only adds HfO₂ to HfO₂, which should shift nothing, yet its vacuum step lies 0.41 ± 0.05 V from that of the stack with no layer, for an unknown cause. So the zero of these shifts is unsure by about that much, and those from the blank were mostly more negative than the measured ones. This layer's mean shift is negative from the blank and positive from the stack with no layer, so the calculation doesn't show which way it moves a threshold.", "threshold_shift_of_all_cells_V": {"mean": -0.111, "standard_error": 0.075, "cells": 128, "mean_from_the_stack_with_no_layer": 0.299}, "r2SCAN": {"vacuum_step_hafnia_less_silica_eV": -1.974, "slab_gap_eV": 3.92, "highest_filled_state_shares": {"Si": 0.02, "O": 0.94, "Hf": 0.0, "Ta": 0.02, "Sc": 0.02}, "lowest_empty_state_shares": {"Si": 0.0, "O": 0.37, "Hf": 0.11, "Ta": 0.47, "Sc": 0.05}, "threshold_shift_V": 0.47, "largest_force_left_eV_per_angstrom": 0.857, "dopants": {"Sc": {"effective_coordination_number": 4.91, "oxygen_bond_angstrom": 2.1, "share_of_its_oxygens_on_Si": 0.08, "share_of_its_oxygens_on_Hf": 0.5}, "Ta": {"effective_coordination_number": 5.23, "oxygen_bond_angstrom": 1.947, "share_of_its_oxygens_on_Si": 0.11, "share_of_its_oxygens_on_Hf": 0.52}}, "Si_O_Si_bridges": 45, "oxygens_on_one_Si": 6, "O_O_bonds": 0}, "structure_from_the_learned_potentials": {"cell_angstrom": [10.5, 10.5, 31.0], "elements": "Si O Si O O O O O O Si O O Si O O O Si O O O Si O O O Si O O O O O Si O Si Si Si Si Si Si O O O O O Si Si O O O Si O O Si O Si Si O O Si O Si O O O O Si O O O O O Si O O Hf O O O O O O O O Hf Hf O Hf O O Hf O O O O O O O O O Hf Hf Hf Hf Hf Hf Hf O Hf O O O O O Hf Hf Hf Hf O O O Hf O O O Hf O O O Hf O O O O O Hf Hf O O O O Hf O Hf O O O O O O Ta O O O Sc Ta O O Ta O O O O Ta O Sc O O Sc O O O O O Ta O O Sc Sc Ta O Sc", "tags": "001010011000010001111111000001010000111000110110110101100110010001101110211221221112112121212112221212111221111211212211222211222212122112121221111111111111111111111111111111111111", "positions_angstrom": [[4.132, 8.754, 6.09], [2.688, 8.373, 5.388], [9.647, 9.651, 13.219], [7.721, 10.191, 6.451], [8.971, 10.386, 14.503], [3.812, 10.216, 6.697], [1.936, 1.716, 6.208], [4.097, 3.246, 10.288], [4.168, 5.925, 16.548], [5.612, 3.394, 6.802], [0.353, 2.418, 8.298], [10.269, 0.332, 6.804], [8.254, 7.881, 8.625], [9.437, 2.604, 10.505], [8.756, 3.938, 8.06], [3.432, 5.638, 8.508], [9.342, 2.672, 8.891], [1.889, 2.197, 10.866], [1.359, 4.561, 11.957], [6.544, 2.52, 10.744], [4.025, 7.621, 11.539], [6.277, 5.054, 10.307], [8.154, 2.15, 12.746], [1.382, 6.306, 10.057], [0.407, 1.832, 6.76], [3.043, 1.366, 8.477], [9.001, 9.326, 8.608], [4.945, 4.82, 6.378], [0.233, 7.231, 5.709], [0.048, 6.758, 12.164], [9.237, 6.753, 6.148], [2.829, 6.737, 12.232], [8.638, 3.799, 6.433], [2.546, 6.866, 9.133], [3.883, 5.871, 6.953], [1.753, 7.31, 6.235], [1.41, 6.115, 11.664], [6.64, 2.007, 12.266], [3.956, 0.647, 10.823], [9.83, 2.774, 5.932], [2.514, 5.866, 6.058], [5.71, 3.415, 8.406], [0.254, 2.389, 12.826], [1.631, 3.026, 12.254], [7.04, 8.724, 6.232], [5.459, 7.373, 18.27], [0.603, 9.112, 13.684], [8.46, 1.379, 8.413], [5.648, 3.618, 9.972], [9.659, 0.188, 11.933], [4.424, 7.41, 6.978], [9.143, 6.794, 12.975], [5.634, 8.903, 5.427], [6.884, 6.358, 11.052], [9.525, 1.81, 11.946], [9.16, 6.843, 7.771], [8.917, 5.226, 5.72], [3.239, 1.869, 10.034], [7.76, 7.3, 10.04], [3.354, 1.25, 6.909], [6.888, 8.104, 7.753], [8.703, 8.361, 12.888], [7.098, 3.296, 6.136], [4.581, 2.198, 6.397], [8.854, 0.055, 7.563], [5.694, 2.967, 13.225], [6.056, 0.49, 12.355], [1.863, 7.658, 7.855], [7.927, 5.975, 12.232], [3.542, 7.822, 9.994], [4.476, 0.068, 12.241], [8.114, 7.74, 5.485], [9.091, 1.589, 25.558], [9.324, 10.265, 21.369], [10.36, 5.392, 21.4], [6.282, 1.587, 25.608], [9.092, 5.092, 25.556], [2.818, 6.711, 19.672], [1.352, 3.338, 23.796], [3.847, 8.588, 25.559], [6.18, 2.084, 18.613], [2.052, 4.745, 17.937], [10.303, 8.432, 18.758], [10.386, 10.336, 25.185], [10.461, 1.535, 21.637], [3.939, 3.498, 21.465], [3.842, 1.594, 25.554], [8.101, 3.245, 19.896], [7.719, 1.589, 24.085], [5.316, 0.834, 21.217], [3.883, 6.837, 23.599], [10.148, 8.3, 20.814], [9.097, 8.59, 25.559], [7.918, 4.938, 21.916], [2.632, 8.56, 22.011], [3.839, 5.092, 25.56], [6.281, 5.087, 25.609], [3.876, 3.345, 23.599], [9.456, 3.397, 21.478], [5.136, 6.838, 25.185], [6.62, 8.613, 19.482], [2.47, 5.09, 24.083], [1.387, 1.645, 20.16], [8.94, 6.87, 21.552], [3.808, 6.946, 21.415], [6.602, 3.339, 23.796], [10.388, 6.838, 25.18], [5.902, 3.247, 21.097], [8.009, 1.663, 21.94], [8.33, 8.753, 18.345], [1.075, 3.716, 15.464], [9.128, 3.337, 23.601], [1.239, 5.321, 19.827], [2.15, 0.089, 17.686], [7.718, 5.089, 24.085], [3.718, 10.187, 21.417], [9.131, 10.337, 23.601], [1.032, 5.089, 25.606], [7.305, 6.803, 20.329], [8.621, 9.937, 16.364], [1.031, 1.587, 25.612], [6.288, 8.59, 25.61], [6.605, 10.338, 23.793], [5.131, 3.339, 25.183], [5.445, 1.308, 15.515], [2.709, 0.061, 19.741], [6.607, 6.84, 23.798], [5.139, 10.337, 25.183], [1.355, 10.339, 23.797], [3.881, 10.335, 23.602], [7.713, 10.425, 20.124], [9.131, 6.84, 23.599], [7.53, 5.209, 18.432], [2.474, 8.59, 24.085], [2.468, 1.589, 24.086], [2.75, 1.641, 21.921], [1.661, 8.596, 17.934], [1.358, 6.84, 23.791], [1.215, 1.843, 18.091], [10.382, 3.337, 25.185], [9.448, 6.207, 14.434], [7.723, 8.589, 24.086], [1.038, 8.587, 25.608], [8.008, 8.676, 22.035], [3.616, 9.191, 16.492], [10.437, 6.425, 18.806], [4.983, 8.562, 20.884], [3.703, 3.428, 15.857], [5.147, 10.302, 16.701], [1.771, 6.666, 15.837], [0.459, 3.453, 20.049], [5.191, 5.504, 21.407], [9.232, 6.026, 16.32], [6.023, 5.724, 17.188], [5.166, 4.71, 18.966], [3.775, 0.694, 13.57], [6.752, 1.584, 20.367], [9.36, 3.986, 16.792], [5.572, 10.016, 18.493], [3.801, 1.16, 17.384], [8.736, 1.335, 17.045], [6.672, 4.906, 20.205], [6.124, 3.876, 16.675], [4.459, 3.029, 17.932], [9.883, 8.23, 16.49], [2.628, 5.075, 21.794], [0.044, 2.281, 16.502], [2.84, 3.03, 13.324], [3.184, 2.949, 19.737], [0.047, 10.435, 19.614], [0.8, 0.104, 16.203], [5.531, 7.042, 11.628], [2.317, 4.874, 16.136], [6.725, 9.504, 16.078], [7.292, 6.464, 16.106], [1.095, 8.622, 15.476], [3.386, 7.392, 17.752], [4.331, 2.356, 14.36], [4.143, 9.014, 12.321], [7.794, 3.156, 17.639]]}, "structure_after_r2SCAN": {"cell_angstrom": [10.5, 10.5, 31.0], "elements": "Si O Si O O O O O O Si O O Si O O O Si O O O Si O O O Si O O O O O Si O Si Si Si Si Si Si O O O O O Si Si O O O Si O O Si O Si Si O O Si O Si O O O O Si O O O O O Si O O Hf O O O O O O O O Hf Hf O Hf O O Hf O O O O O O O O O Hf Hf Hf Hf Hf Hf Hf O Hf O O O O O Hf Hf Hf Hf O O O Hf O O O Hf O O O Hf O O O O O Hf Hf O O O O Hf O Hf O O O O O O Ta O O O Sc Ta O O Ta O O O O Ta O Sc O O Sc O O O O O Ta O O Sc Sc Ta O Sc", "tags": "001010011000010001111111000001010000111000110110110101100110010001101110211221221112112121212112221212111221111211212211222211222212122112121221111111111111111111111111111111111111", "positions_angstrom": [[4.132, 8.754, 6.09], [2.688, 8.373, 5.388], [9.339, 9.763, 12.914], [7.721, 10.191, 6.451], [8.558, 10.448, 14.164], [3.812, 10.216, 6.697], [1.936, 1.716, 6.208], [3.983, 3.282, 10.246], [3.705, 6.379, 16.137], [5.612, 3.394, 6.802], [0.353, 2.418, 8.298], [10.269, 0.332, 6.804], [8.254, 7.881, 8.625], [9.327, 2.784, 10.488], [8.756, 3.938, 8.06], [3.432, 5.638, 8.508], [9.342, 2.672, 8.891], [1.715, 2.204, 10.72], [1.35, 4.544, 11.936], [6.404, 2.498, 10.726], [3.977, 7.662, 11.562], [6.137, 5.064, 10.362], [7.997, 2.365, 12.753], [1.364, 6.342, 10.066], [0.407, 1.832, 6.76], [3.043, 1.366, 8.477], [9.001, 9.326, 8.608], [4.945, 4.82, 6.378], [0.233, 7.231, 5.709], [0.018, 6.698, 12.237], [9.237, 6.753, 6.148], [2.796, 6.725, 12.238], [8.638, 3.799, 6.433], [2.546, 6.866, 9.133], [3.883, 5.871, 6.953], [1.753, 7.31, 6.235], [1.372, 6.104, 11.662], [6.484, 2.1, 12.278], [3.82, 0.758, 11.01], [9.83, 2.774, 5.932], [2.514, 5.866, 6.058], [5.71, 3.415, 8.406], [0.097, 2.384, 12.758], [1.468, 2.976, 12.132], [7.04, 8.724, 6.232], [4.907, 7.815, 17.894], [0.333, 9.382, 13.38], [8.46, 1.379, 8.413], [5.547, 3.63, 9.958], [9.303, 0.34, 11.676], [4.424, 7.41, 6.978], [9.042, 6.875, 12.906], [5.634, 8.903, 5.427], [6.815, 6.367, 11.048], [9.305, 1.945, 11.882], [9.16, 6.843, 7.771], [8.917, 5.226, 5.72], [3.152, 1.883, 10.034], [7.714, 7.25, 10.005], [3.354, 1.25, 6.909], [6.888, 8.104, 7.753], [8.561, 8.398, 12.523], [7.098, 3.296, 6.136], [4.581, 2.198, 6.397], [8.854, 0.055, 7.563], [5.466, 3.075, 13.133], [6.004, 0.547, 12.411], [1.863, 7.658, 7.855], [7.867, 5.956, 12.214], [3.513, 7.841, 10.009], [4.422, 0.116, 12.371], [8.114, 7.74, 5.485], [8.414, 2.09, 25.195], [8.68, 10.746, 21.007], [9.687, 5.899, 20.936], [5.605, 2.087, 25.245], [8.415, 5.592, 25.192], [2.191, 7.18, 19.282], [0.675, 3.838, 23.433], [3.17, 9.088, 25.196], [5.596, 2.542, 18.292], [1.587, 5.106, 17.6], [9.752, 8.943, 18.395], [9.709, 10.837, 24.822], [9.809, 2.027, 21.286], [3.31, 4.023, 21.107], [3.165, 2.095, 25.191], [7.5, 3.693, 19.574], [7.043, 2.089, 23.722], [4.71, 1.293, 20.906], [3.206, 7.338, 23.236], [9.496, 8.744, 20.446], [8.421, 9.09, 25.195], [7.27, 5.433, 21.564], [1.986, 9.066, 21.642], [3.162, 5.592, 25.196], [5.604, 5.588, 25.246], [3.2, 3.845, 23.236], [8.847, 3.888, 21.114], [4.459, 7.339, 24.822], [6.002, 9.083, 19.104], [1.794, 5.59, 23.72], [0.755, 2.091, 19.797], [8.267, 7.361, 21.195], [3.153, 7.446, 21.024], [5.925, 3.839, 23.432], [9.712, 7.339, 24.817], [5.268, 3.742, 20.738], [7.365, 2.141, 21.611], [7.729, 9.203, 17.999], [0.638, 4.156, 15.12], [8.451, 3.838, 23.238], [0.636, 5.787, 19.419], [1.715, 0.603, 17.272], [7.042, 5.589, 23.721], [3.091, 10.683, 21.057], [8.454, 10.837, 23.238], [0.356, 5.589, 25.243], [6.663, 7.279, 19.948], [7.957, 10.231, 15.986], [0.355, 2.088, 25.249], [5.612, 9.09, 25.247], [5.929, 10.838, 23.43], [4.455, 3.839, 24.82], [5.507, 1.819, 15.533], [2.181, 0.607, 19.349], [5.93, 7.34, 23.435], [4.462, 10.837, 24.82], [0.678, 10.839, 23.433], [3.205, 10.836, 23.239], [7.089, 10.92, 19.745], [8.455, 7.34, 23.235], [7.018, 5.63, 18.1], [1.798, 9.09, 23.722], [1.791, 2.089, 23.722], [2.091, 2.125, 21.56], [1.134, 9.165, 17.66], [0.681, 7.341, 23.428], [0.661, 2.276, 17.736], [9.705, 3.838, 24.822], [9.227, 6.576, 14.472], [7.047, 9.089, 23.723], [0.362, 9.087, 25.245], [7.339, 9.171, 21.662], [3.014, 9.583, 16.106], [9.884, 6.883, 18.288], [4.326, 9.057, 20.47], [3.287, 3.944, 15.531], [4.666, 10.625, 16.161], [1.37, 7.177, 15.757], [-0.11, 3.92, 19.716], [4.515, 5.984, 20.975], [8.793, 6.384, 16.339], [5.538, 6.193, 16.807], [4.626, 5.172, 18.542], [3.919, 0.664, 13.862], [6.137, 2.074, 20.056], [8.879, 4.318, 16.557], [5.019, 10.449, 17.963], [3.288, 1.656, 16.673], [8.233, 1.665, 16.572], [6.079, 5.371, 19.818], [5.664, 4.346, 16.274], [3.912, 3.478, 17.6], [9.432, 8.802, 16.27], [1.956, 5.576, 21.418], [-0.44, 2.645, 16.074], [2.681, 2.755, 13.164], [2.641, 3.408, 19.383], [-0.566, 10.908, 19.327], [0.473, 0.647, 15.744], [5.502, 7.129, 11.638], [1.867, 5.32, 15.808], [6.108, 9.64, 15.529], [6.898, 6.909, 15.832], [0.69, 9.095, 15.241], [2.8, 7.839, 17.317], [4.15, 2.612, 14.388], [4.043, 9.061, 12.366], [7.234, 3.452, 17.193]]}, "run_times": ["melt and quench of 2 cells with the learned potential PET-MAD, 64 runs (180 atoms): 2,666 to 7,675 s each on 4 vCPUs (AMD EPYC, Intel Xeon).", "r²SCAN relaxation, 128 runs (180 atoms): 144 to 955 s each on 16 vCPUs (AMD EPYC, Intel Xeon).", "HSE06 single point, 4 runs (180 atoms): 532 to 933 s each on 16 vCPUs (AMD EPYC)."]}